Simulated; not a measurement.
{"formula": "Ag3InZrTe4", "space_group": "P-43m", "property": "band gap under pressure", "method": {"name": "r²SCAN+rVV10, from cells of slightly less and more volume with the shape and atoms relaxed, at 0 K", "program": "dft", "known_error": "In our tests of r²SCAN on nine mostly stiff crystals without moments, the gap's dE/d ln V was on average 1.0 eV from the measured one and its dE/dP 7 meV per GPa, though a soft crystal's error per GPa can be many times that."}, "notes": ["The slopes leave out spin–orbit coupling, which can change them.", "The remaining notes are on the crystal's structure and ground state.", "r²SCAN+rVV10 puts Cu's and Ag's filled d levels too high, so such a compound's gap is typically 0.6 to 1.1 eV too narrow, and can close."], "caution": "Some of these results are doubtful; see the notes after them.", "structure": {"cell": {"a": 6.732}, "sites": [["Ag", "3c", 0, 0.5, 0.5], ["In", "1a", 0, 0, 0], ["Zr", "1b", 0.5, 0.5, 0.5], ["Te", "4e", 0.2652, 0.2652, 0.2652]], "relaxed_in": "r²SCAN+rVV10", "starting_structure": "a calculated one from the Open Quantum Materials Database"}, "values": {"gap_slope_with_pressure_meV_per_GPa": -156, "gap_slope_with_log_volume_eV": 4.93, "least_direct_gap_slope_with_log_volume_eV": 4.86, "hydrostatic_bulk_modulus_GPa": 31.6}, "ground_state": {"method": "r²SCAN+rVV10", "program": "dft", "energy_above_hull_meV_per_atom": 177, "band_gap_eV": 1.53, "band_gap_with_spin_orbit_eV": 1.51, "magnetic_order": "none"}, "notes_on_the_results": {"notes": ["With 2% less and more volume (steps of 0.02 in ln V), and the shape and atoms relaxed, the pressure changes by +0.66 and −0.60 GPa, which is a bulk modulus of 31.6 GPa.", "The r²SCAN+rVV10 gap changes by −100 meV when squeezed and by +97 meV when stretched, so dE/d ln V is 4.93 eV and dE/dP is −155.9 meV per GPa.", "The least direct gap changes by −98 meV when squeezed and by +96 meV when stretched, so its dE/d ln V is 4.86 eV and its dE/dP is −153.7 meV per GPa.", "In this method a strain lowers the structure's energy, so it is mechanically unstable, and these results are for it with its symmetry kept."]}, "run_times": {"this_property": ["r²SCAN+rVV10 relaxation in a fixed cell, 3 runs (9 atoms, 128 k-points): from 18 s (1 step) to 32 s (3 steps) on 4 vCPUs (AMD EPYC), summing to 79 s.", "r²SCAN+rVV10 single point with band energies, 3 runs (9 atoms, 32 k-points): from 12 s (bands at 18 k-points) to 17 s (bands at 17 k-points) on 4 vCPUs (AMD EPYC), summing to 41 s.", "Together these used 8.0 vCPU-minutes."]}}